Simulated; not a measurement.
{"formula": "C12H12O3SeW", "space_group": "P-1", "property": "refractive index and optical absorption", "method": {"name": "r²SCAN+rVV10 by independent particles, moved to HSE06's gap, without excitons, local fields, phonons or spin–orbit coupling", "program": "dft", "known_error": "In our tests on three crystals of molecules or rare-gas atoms the refractive index was 6 to 9% too high, partly because their relaxed cells are denser than the measured ones."}, "notes": ["If p, d or f levels of W form a band edge, spin–orbit coupling mixes them, which can brighten a weak or forbidden transition, though not one that parity forbids, and can shrink the spread between polarisations.", "The onsets rest on HSE06's gap, which is too narrow in such crystals, and leave out excitons, which lower a real edge and so take back much of that error, or reverse it. In our two tests, that gap lay 0.3 and 0.4 eV above the measured edge of absorption.", "Coordinates of k are in the reciprocal axes of the conventional cell.", "The remaining notes are on the crystal's structure and ground state.", "In a crystal of molecules, the gap in r²SCAN+rVV10 was typically 35 to 45% narrower than by G₀W₀ in our tests."], "structure": {"cell": {"a": 7.589, "b": 7.6, "c": 12.071, "alpha": 96.86, "beta": 105.52, "gamma": 108.98}, "sites": [["W", "2i", 0.1205, 0.1297, 0.2712], ["H", "2i", -0.0056, 0.6613, 0.9238], ["H", "2i", 0.0969, 0.4201, 0.454], ["H", "2i", 0.1586, 0.3939, 0.7094], ["H", "2i", 0.2444, 0.879, 0.6597], ["H", "2i", 0.2521, 0.5531, 0.291], ["H", "2i", 0.2957, 0.9298, 0.8919], ["H", "2i", 0.2746, 0.2185, 0.5903], ["H", "2i", 0.3133, 0.5173, 0.8553], ["H", "2i", 0.3231, 0.7202, 0.134], ["H", "2i", 0.3548, 0.5134, 0.0717], ["H", "2i", 0.512, 0.2628, 0.9484], ["H", "2i", 0.503, 0.1744, 0.6538], ["C", "2i", 0.0139, 0.6797, 0.8399], ["C", "2i", 0.034, 0.3623, 0.36], ["C", "2i", 0.1163, 0.4333, 0.2734], ["C", "2i", 0.1461, 0.795, 0.7], ["C", "2i", 0.1308, 0.9497, 0.3762], ["C", "2i", 0.1745, 0.8198, 0.823], ["C", "2i", 0.2499, 0.38, 0.7917], ["C", "2i", 0.2824, 0.0998, 0.1721], ["C", "2i", 0.3931, 0.2558, 0.382], ["C", "2i", 0.3941, 0.2305, 0.6678], ["C", "2i", 0.4044, 0.3095, 0.7755], ["C", "2i", 0.4309, 0.6656, 0.1153], ["O", "2i", 0.1347, 0.8475, 0.4397], ["O", "2i", 0.3779, 0.0906, 0.113], ["O", "2i", 0.4461, 0.6731, 0.5553], ["Se", "2i", 0.0744, 0.2174, 0.8675]], "relaxed_in": "r²SCAN+rVV10", "starting_structure": "a measured one from the Crystallography Open Database"}, "values": {"refractive_index_at_long_wavelengths": 1.96, "electronic_permittivity": 3.85, "refractive_index_at_589_nm": 2.05, "refractive_index_at_589_nm_by_polarisation": {"at 39° from b": 1.93, "at 51° from a": 2.11, "at 36° from c": 2.12}, "birefringence_at_long_wavelengths": 0.152, "birefringence_at_589_nm": 0.191, "abbe_number": 11, "onset_of_direct_absorption_at_1_per_μm_eV": 2.96, "onset_above_band_gap_eV": 0.03, "onset_of_direct_absorption_at_10_per_μm_eV": 2.99, "direct_absorption_at_589_nm_per_μm": 0, "efficiency_of_an_ideal_solar_cell_0.5_μm_thick_by_direct_absorption_percent": 3.6}, "ground_state": {"method": "r²SCAN+rVV10", "program": "dft", "energy_above_hull_meV_per_atom": 274, "magnetic_order": "none"}, "notes_on_the_results": {"notes": ["Every transition is moved up by 0.72 eV, which makes the least direct gap 2.96 eV, as in HSE06. The band gap in HSE06 is 2.93 eV, and without phonons nothing is absorbed between the two.", "The transition across r²SCAN+rVV10's least direct gap, at a point near k = (0.45, −0.11, 0.05), is weak: its Kane energy 2|p|²/m is 0.13 eV, as a mean over polarisations. That is summed over the 2 transitions within about 0.03 eV of the lowest. The first transition at that point whose mean Kane energy is 1 eV or more lies 1.83 eV higher. But absorption is strong just above that gap, so the transition across the least direct gap doesn't describe the edge.", "Some polarisation reaches 1 per μm at 2.96 eV, and each has done so by 3.50 eV. But they don't all reach it at once until 4.24 eV.", "Up to 10 eV, the mean ε₂, smoothed by 0.1 eV, has 6 peaks, of which the lowest in energy and the most prominent are 1.3 at 3.1 eV, 5.3 at 4.9 eV, 7.0 at 5.9 eV and 2.8 at 7.0 eV.", "Sunlight (AM1.5G) offers 2.3 mA/cm² above the band gap of 2.93 eV, of which a film 500 nm thick on a mirror, with no reflection at its front, absorbs 1.5. With only the radiative loss of a perfect absorber with that gap, a film's efficiency would be 3.6%."]}, "run_times": {"this_property": ["HSE06 single point with band energies (58 atoms, 18 k-points, bands at 10 k-points): 65 s on 32 vCPUs (Intel Xeon).", "r²SCAN+rVV10 single point with independent-particle optics (58 atoms, 48 k-points, 264 bands, k·p interpolation between the k-points): 2.3 min on 16 vCPUs (Intel Xeon).", "r²SCAN+rVV10 single point with independent-particle optics (58 atoms, 48 k-points, 1 k-point for the optics, 87 empty bands): 90 s on 16 vCPUs (Intel Xeon).", "Together these used 95 vCPU-minutes."]}}